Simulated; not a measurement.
{"formula": "In6SbO12", "space_group": "R-3", "property": "electric field gradients and quadrupole couplings", "method": {"name": "r²SCAN", "program": "dft", "known_error": "In our tests on 74 crystals, none a known magnet or with a U, 83 quadrupole couplings lay typically 10% from the measured ones, but small ones can be far off, and in four salts with nearly degenerate d orbitals Fe's Mössbauer splittings were mostly 1.6 to 3 times too large."}, "notes": ["The gradients are for atoms at rest. Vzz is the tensor's principal value of largest size. A coupling is the size of eQVzz/h, for the isotope's tabulated quadrupole moment Q (Stone, IAEA, INDC(NDS)-0833, 2021). A site's number counts its element's sites in the structure's order.", "Spin–orbit coupling is left out, which can move the gradients at and beside In and Sb. In our tests it moved some heavy elements' by next to nothing, and Bi's in Bi₂Se₃ by over half.", "The gradients are those of the magnetic state, whose order, uneven filling of the orbitals or slight distortion can give a site a gradient or an asymmetry that the structure's symmetry forbids. Where it makes a site's atoms differ, the largest is given. An NQR line leaves out the hyperfine field of that order, which would split it.", "The remaining notes are on the crystal's structure and ground state.", "r²SCAN can give a metal moments that are too large, or that the real one lacks, and can choose the wrong order."], "caution": "Some of these results are doubtful; see the notes after them.", "values": {"sites": {"In": {"Vzz_1e21_V_per_m2": -10.3, "asymmetry": 0.75, "isotope": "115In", "quadrupole_coupling_size_MHz": 192, "highest_NQR_line_MHz": 30.5}, "Sb": {"Vzz_1e21_V_per_m2": 4.35, "asymmetry": 0.0, "Vzz_axis": "along c", "isotope": "121Sb", "quadrupole_coupling_size_MHz": 57.1, "highest_NQR_line_MHz": 17.1}, "O1": {"Vzz_1e21_V_per_m2": -2.51, "asymmetry": 0.96, "isotope": "17O", "quadrupole_coupling_size_MHz": 1.55, "highest_NQR_line_MHz": 0.414}, "O2": {"Vzz_1e21_V_per_m2": 6.72, "asymmetry": 0.72, "isotope": "17O", "quadrupole_coupling_size_MHz": 4.16, "highest_NQR_line_MHz": 1.15}}}, "structure": {"cell": {"a": 9.501, "c": 8.965}, "sites": [["In", "18f", 0.0416, 0.2552, 0.6491], ["Sb", "3a", 0, 0, 0], ["O", "18f", 0.0271, 0.2195, 0.3969], ["O", "18f", 0.0312, 0.1926, 0.885]], "relaxed_in": "r²SCAN", "starting_structure": "a calculated one from the Alexandria database"}, "ground_state": {"method": "r²SCAN", "program": "dft", "energy_above_hull_meV_per_atom": 68, "magnetic_order": "ferromagnetic"}, "notes_on_the_results": {"notes": ["By Löwdin's projections, Sb's p orbital along the axis of Vzz holds 0.59 electrons, and the two across it 0.59 each on average. These counts move charge from anions to cations, so they compare only between sites with like neighbours, and to about 0.03 electron. In our tests an imbalance of under 0.2 electron followed the gradient poorly.", "At In, O1 and O2, a coarser mesh of k-points may change the gradient by up to a quarter, or by 0.04 × 10²¹ V/m² where it is small.", "Where the asymmetry is near 1, Vzz's sign and axis say little.", "The remaining notes are on the crystal's structure and ground state.", "The ground state's Fermi level lies about 0.1 eV below a gap of about 1.9 eV, with 1 hole between them for every 19 atoms. The crystal's carriers and moments are those of holes in its anions' p bands. A functional without exact exchange spreads such holes too far, and so can a hybrid on the same symmetric structure. A real crystal would probably trap them, on single anions or in bonds between two, and not be a magnetic metal."]}, "run_times": {"this_property": ["r²SCAN single point with electric field gradients, 2 runs (19 atoms, spin-polarised): 36 s (432 k-points) and 62 s (10×10×10 k-mesh) on 16 vCPUs (AMD EPYC).", "r²SCAN single point (19 atoms, 432 k-points, spin-polarised): 41 s on 16 vCPUs (AMD EPYC).", "Together these used 37 vCPU-minutes."]}}